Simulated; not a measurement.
{"formula": "TaV5W4", "space_group": "P4/mmm", "property": "electric field gradients and quadrupole couplings", "method": {"name": "r²SCAN", "program": "dft", "known_error": "In our tests on 74 crystals, 83 quadrupole couplings of various elements lay typically 10% from the measured ones, and within 25% four times in five, though small ones can be far off."}, "notes": ["The gradients are for atoms at rest. Vzz is the tensor's principal value of largest size. A coupling is the size of eQVzz/h, for the isotope's tabulated quadrupole moment Q (Stone, IAEA, INDC(NDS)-0833, 2021). A site's number counts its element's sites in the structure's order.", "Spin–orbit coupling is left out, which can move the gradients at and beside Ta and W. In our tests it moved some heavy elements' by next to nothing, and Bi's in Bi₂Se₃ by over half.", "We haven't compared a gradient at W1 and W2 with measurement, so the known error doesn't cover it."], "caution": "Some of these results are doubtful; see the notes after them.", "structure": {"cell": {"a": 3.078, "c": 15.477}, "sites": [["Ta", "1a", 0, 0, 0], ["V", "1d", 0.5, 0.5, 0.5], ["V", "2h", 0.5, 0.5, 0.1071], ["V", "2h", 0.5, 0.5, 0.3028], ["W", "2g", 0, 0, 0.2029], ["W", "2g", 0, 0, 0.4014]], "relaxed_in": "r²SCAN", "starting_structure": "a calculated one from the Alexandria database"}, "values": {"sites": {"Ta": {"Vzz_1e21_V_per_m2": -3.01, "asymmetry": 0.0, "isotope": "181Ta", "quadrupole_coupling_size_MHz": 231, "highest_NQR_line_MHz": 49.4}, "V1": {"Vzz_1e21_V_per_m2": -0.23, "asymmetry": 0.0, "Vzz_axis": "along c", "isotope": "51V", "quadrupole_coupling_size_MHz": 0.286, "highest_NQR_line_MHz": 0.061}, "V2": {"Vzz_1e21_V_per_m2": 0.97, "asymmetry": 0.0, "Vzz_axis": "along c", "isotope": "51V", "quadrupole_coupling_size_MHz": 1.21, "highest_NQR_line_MHz": 0.26}, "V3": {"Vzz_1e21_V_per_m2": -0.55, "asymmetry": 0.0, "Vzz_axis": "along c", "isotope": "51V", "quadrupole_coupling_size_MHz": 0.688, "highest_NQR_line_MHz": 0.147}, "W1": {"Vzz_1e21_V_per_m2": 0.52, "asymmetry": 0.0}, "W2": {"Vzz_1e21_V_per_m2": 0.47, "asymmetry": 0.0}}}, "ground_state": {"method": "r²SCAN", "program": "dft", "energy_above_hull_meV_per_atom": 59, "magnetic_order": "none"}, "notes_on_the_results": {"notes": ["At V1, a coarser mesh of k-points changes the gradient by 11%.", "At V2, a coarser mesh of k-points changes the gradient by 6%.", "At V3, a coarser mesh of k-points changes the gradient by 8%.", "By Löwdin's projections, V1's d orbitals hold 3.98 electrons, and dxy + dx²−y² − (dxz + dyz)/2 − dz² is −0.01, with z along the axis of Vzz; V2's d orbitals hold 3.99 electrons, and dxy + dx²−y² − (dxz + dyz)/2 − dz² is +0.02, with z along the axis of Vzz; V3's d orbitals hold 3.97 electrons, and dxy + dx²−y² − (dxz + dyz)/2 − dz² is −0.01, with z along the axis of Vzz. These counts move charge from anions to cations, so they compare only between sites with like neighbours, and to about 0.03 electron. A positive imbalance makes Vzz more positive, but uneven p orbitals, which aren't counted, often outweigh it.", "At Ta, W1 and W2, a coarser mesh of k-points may change the gradient by up to a quarter, or by 0.04 × 10²¹ V/m² where it is small."]}, "run_times": {"this_property": ["r²SCAN single point with electric field gradients, 2 runs (10 atoms): 14 s (1,350 k-points) and 18 s (2,704 k-points) on 16 vCPUs (AMD EPYC).", "r²SCAN single point (10 atoms, 576 k-points): 22 s on 4 vCPUs (AMD EPYC).", "Together these used 10 vCPU-minutes."]}}